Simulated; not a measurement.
{"formula": "Ba2LaAg", "space_group": "P4mm", "property": "Bader charges", "method": {"name": "r²SCAN, with Bader's analysis of the density", "program": "our DFT code", "known_error": "In our tests on over 100 crystals, our DFT code's and VASP's mean charges of an element differed by 0.01 e in the median, and by about 0.3 e at most, in perchlorates, where our DFT code's match a calculation with all the electrons."}, "notes": ["Sites are numbered by element in the order of the structure's list, and are given only where an element's atoms differ by 0.05 e or more.", "A Bader charge is not an oxidation state: in a salt it's usually smaller, and in an alloy it also counts how the atoms share the space.", "Our own script averages the atoms' charges, and gives any maximum of the density on a bond between two like atoms of a non-metal or metalloid to those atoms.", "Electrons between the atoms, as in an electride, count as an atom's unless the density has a maximum there.", "The remaining notes are on the crystal's structure and ground state.", "r²SCAN can give a metal moments that are too large, or that the real one lacks, and can choose the wrong order."], "structure": {"cell": {"a": 4.058, "c": 10.444}, "sites": [["Ba", "1a", 0, 0, 0], ["Ba", "1b", 0.5, 0.5, 0.365], ["La", "1a", 0, 0, 0.6443], ["Ag", "1b", 0.5, 0.5, 0.7911]], "relaxed_in": "r²SCAN", "starting_structure": "a calculated one from the Alexandria database"}, "values": {"mean_charges_e": {"Ba": 0.54, "La": 0.47, "Ag": -1.55}, "charges_of_unlike_sites_e": {"Ba1": 0.72, "Ba2": 0.37}, "mean_basin_volumes_Å3": {"Ba": 46.0, "La": 39.9, "Ag": 40.0}}, "ground_state": {"method": "r²SCAN", "program": "our DFT code", "energy_above_hull_meV_per_atom": 57, "magnetic_order": "antiferromagnetic"}, "run_times": {"this_property": ["Our DFT code, r²SCAN single point with Bader charges (8 atoms, 648 k-points, spin-polarised): 5.4 min on 16 vCPUs (AMD EPYC)."]}}